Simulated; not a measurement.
{"formula": "V2Rh5Si", "space_group": "Pbam", "property": "altermagnetism and spin splitting", "method": {"name": "r²SCAN", "program": "dft", "known_error": "Its classing of a given order agreed with a second analysis for all 137 antiferromagnets in our tests, so it is as sure as the calculated order and structure."}, "notes": ["The remaining notes are on the crystal's structure and ground state.", "r²SCAN can give a metal moments that are too large, or that the real one lacks, and can choose the wrong order."], "values": {"is_altermagnet": false, "largest_spin_moment_within_a_sphere_μB": 1.1, "best_other_order_less_best_altermagnet_meV_per_magnetic_atom": -68}, "structure": {"cell": {"a": 5.307, "b": 10.334, "c": 3.89}, "sites": [["V", "4g", 0.173, 0.143, 0], ["Rh", "2b", 0, 0, 0.5], ["Rh", "4g", 0.1841, 0.3964, 0], ["Rh", "4h", 0.0759, 0.7384, 0.5], ["Si", "2d", 0, 0.5, 0.5]], "relaxed_in": "r²SCAN", "starting_structure": "a calculated one from the Alexandria database"}, "ground_state": {"method": "r²SCAN", "program": "dft", "energy_above_hull_meV_per_atom": 0, "magnetic_order": "antiferromagnetic"}, "notes_on_the_results": {"notes": ["In the calculated order, spins are opposed in all of the V–V pairs at 3.45 Å and in all at 3.48 Å. The real crystal's pattern can be another.", "It isn't an altermagnet, since a translation takes one spin's atoms to the other's, which makes the two spins' bands the same at every k-point. Of the orders that were searched, the best altermagnet lies 68 meV per V higher. That compares the best order of each sort on the structure and k-points of the search's rougher runs, and so leaves out what each gains by relaxing."]}}